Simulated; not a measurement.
{"formula": "SrIrO4", "space_group": "C2/c", "property": "quasiparticle band gap", "method": {"name": "G₀W₀ from r²SCAN, without phonons or spin–orbit coupling", "program": "VASP 6.6.1", "known_error": "We have no test on such magnets, and in our tests on 16 magnetic insulators of 3d metals, G₀W₀ from r²SCAN missed the measured gap, mostly an optical one, by 0.35 eV on average and by 1.1 at worst, and was usually too narrow."}, "notes": ["Spin–orbit coupling on Ir could move the gap by tenths of an eV or more, either way.", "VASP gives the quasiparticle levels, in the ground state's magnetic order, and our own scripts extrapolate them in k-points and basis and interpolate them between k-points.", "The remaining notes are on the crystal's structure and ground state.", "The magnetic orders were compared without spin–orbit coupling, which is strong on Ir, and can change which is lowest.", "r²SCAN can choose the wrong magnetic order, or give one to a crystal that really has none."], "caution": "Some of these results are doubtful; see the notes after them.", "structure": {"cell": {"a": 5.438, "b": 13.1, "c": 5.071, "beta": 91.57}, "sites": [["Sr", "4e", 0, 0.1659, 0.25], ["Ir", "4e", 0, 0.4326, 0.25], ["O", "8f", 0.1864, 0.4551, 0.5762], ["O", "8f", 0.2239, 0.3346, 0.1533]], "relaxed_in": "r²SCAN", "starting_structure": "a calculated one from the Alexandria database"}, "values": {"band_gap_eV": 1.52, "gap_type": "direct, or nearly so", "valence_top_at": "Γ", "conduction_bottom_at": "Γ", "least_direct_gap_eV": 1.52, "numerical_error_eV": 0.06, "band_gap_with_spin_orbit_eV": null, "band_gap_in_r²SCAN_eV": 0.76, "quasiparticle_weight_at_valence_top": 0.66, "quasiparticle_weight_at_conduction_bottom": 0.67}, "ground_state": {"method": "r²SCAN", "program": "our DFT code", "energy_above_hull_meV_per_atom": 22, "band_gap_eV": 0.75, "band_gap_with_spin_orbit_eV": 0.71, "magnetic_order": "antiferromagnetic"}, "notes_on_the_results": {"notes": ["Other k-points, in another valley or along a flat band, lie so near an edge in energy that whether the gap is direct is too close to tell.", "By their charge within the atoms' spheres, the states at the top are 52% O p and 33% Ir d, and those at the bottom 51% Ir d and 29% O p. In these runs r²SCAN's own gap is 0.76 eV. The electrons' permittivity ε∞, in the RPA on r²SCAN's orbitals, is 5.6 on the finest mesh, and 6.1 on the one before. The quasiparticles' weights Z are 0.66 at the top and 0.67 at the bottom.", "Convergence: meshes of 8 and 12 k-points, with the screening and the empty bands cut off at 100 eV, put the two edge states 1.52 eV apart. Extrapolating the mesh changes that by −0.01 eV, and extrapolating the basis by +0.01 eV. These steps are numerical, and only their sum is G₀W₀'s gap. The basis's effect was found on a coarse mesh, with cutoffs of up to 320 eV, and carried to these states by a fit on their orbitals. The gap's numerical error is about ±0.06 eV, mostly from the k-mesh.", "With spin–orbit coupling and the spins along c, the gap is 1.42 eV. The shifts are those of like states in self-consistent r²SCAN+U, at the edges' k-points and others near them in energy. That run has a U of 4 eV, starts from the collinear filling of the d orbitals, and tries no other. These values with the coupling are unsure, since on Ir the coupling may be strong enough to reorder a shell or to bring another level to the gap, which such shifts would miss.", "The remaining notes are on the crystal's structure and ground state.", "Another structure of this formula, one built by analogy with a form of SrUO₄, in space group Pbcm, lies 9 meV per atom below the crystal."]}, "run_times": {"this_property": ["Our DFT code, r²SCAN single point with band energies (12 atoms, 200 k-points, bands at 3 k-points, spin-polarised): 18 s on 16 vCPUs (AMD EPYC)."]}}